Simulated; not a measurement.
{"formula": "La2Ga2Sn", "space_group": "Cmcm", "property": "magnetic moments under pressure", "method": {"name": "r²SCAN, from cells of slightly less and more volume with the shape and atoms relaxed, at 0 K", "program": "dft", "known_error": "In our tests of r²SCAN on three strongly magnetic metals, the net moment's fall with pressure was within 12% of the measured one in two of them, but three times too small in YFe₂, and in 29 crystals whose d ln m/d ln V was 1 or more, another meta-GGA found no magnetic order in half, and typically differed by a factor of two in the rest."}, "notes": ["The values leave out spin–orbit coupling.", "The remaining notes are on the crystal's structure and ground state.", "r²SCAN can give a metal moments that are too large, or that the real one lacks, and can choose the wrong order."], "caution": "The crystal's structure or ground state is in some doubt; see the notes after the results.", "structure": {"cell": {"a": 4.442, "b": 27.102, "c": 4.506}, "sites": [["La", "4c", 0, 0.0683, 0.25], ["La", "4c", 0, 0.7024, 0.25], ["Ga", "4c", 0, 0.388, 0.25], ["Ga", "4c", 0, 0.4783, 0.25], ["Sn", "4c", 0, 0.8296, 0.25]], "relaxed_in": "r²SCAN", "starting_structure": "a guess, made by putting other elements into a structure that a learned potential had relaxed, and scaling its cell"}, "values": {"log_moment_slope_with_log_volume": -0.76, "hydrostatic_bulk_modulus_GPa": 63.4}, "ground_state": {"method": "r²SCAN", "program": "dft", "energy_above_hull_meV_per_atom": 20, "magnetic_order": "antiferromagnetic", "kind_of_order_is_decided_in_this_method": false}, "notes_on_the_results": {"notes": ["With 2% less and more volume (steps of 0.02 in ln V), and the shape and atoms relaxed, in the same magnetic order, the pressure changes by +1.32 and −1.21 GPa, which is a bulk modulus of 63.4 GPa. Each 1% of volume changes a by 0.32%, b by 0.27% and c by 0.40%.", "The integral of the spin density's size, which is 0.12 μB per atom, changes by +1.44% when squeezed and by −1.61% when stretched, so d ln m/d ln V is −0.76.", "The remaining notes are on the crystal's structure and ground state.", "The magnetic order is undecided, since the lowest states are too close to rank with confidence."]}, "run_times": {"this_property": ["r²SCAN relaxation in a fixed cell, 6 runs (20 atoms, 162 k-points, spin-polarised): from 36 s (1 step) to 2.9 min (4 steps) on 16 vCPUs, summing to 12 min."]}}